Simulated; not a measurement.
{"formula": "Pb3Ho2Sn3S12", "space_group": "Pmc2_1", "property": "relaxed structure and formation energy", "method": {"name": "r²SCAN", "program": "our DFT code", "known_error": "On compounds of trivalent lanthanides with 4f in the core in our tests, it missed measured volumes by 1.5% and five formation enthalpies by 0.1 eV per atom on average. Its competing phases and elements may have used any of our builds. Put on one zero, their energies agreed within 0.13 meV per atom in nine of ten, but about one magnetic run in fifty ended in another state."}, "notes": ["A learned potential took the relaxation's first steps, and DFT finished it. No distortion of lower symmetry was looked for, except any that an order of spins or orbitals brings, so the crystal may be unstable against one.", "The values with spin–orbit coupling rest on a further run, with no atom moved. All the others leave it out. In our tests on four compounds of Pb, formation energies lay 0.12 eV per atom below measured enthalpies on average without the coupling, and 0.03 below with it.", "The hull is built from a list of measured and predicted phases of these elements, in the same method. Most of those were relaxed by a learned potential and then loosely by DFT, which in a few left the potential's cell as it was.", "A label such as Pb1 counts that element's sites, in the structure's order.", "Our list of phases has no other structure of this formula, so none was compared.", "Ho is calculated as trivalent, with its 4f electrons held in the core, so their moment and levels are left out. Its PAW file is pslibrary's, regenerated with an added f projector that was set by agreement with VASP.", "Holding 4f in the core leaves false steps in formation energy from one lanthanide to the next. The energy above the hull mostly cancels these steps. A frozen 4f shell overstates the lanthanides' contraction. In our r²SCAN tests against measured cells, insulators' volumes were typically 2% too large with Pr or Nd and 1 to 2% too small with Dy to Tm, against 0.5% too large with Y, La or Lu.", "Its values with spin–orbit coupling are our DFT code's without it, plus the changes that VASP finds in r²SCAN, since our DFT code can't add it with our PAW files that hold 4f electrons in the core."], "caution": "Some of these results are doubtful; see the notes after them.", "values": {"formation_energy_eV_per_atom": -1.024, "energy_above_hull_meV_per_atom": 8, "band_gap_eV": 1.0, "gap_is_direct": true, "least_direct_gap_eV": 1.0, "density_g_per_cm3": 6.1, "volume_Å3_per_atom": 23.05, "magnetic_order_without_4f_moments": "none", "formation_energy_with_spin_orbit_eV_per_atom": -0.987, "band_gap_with_spin_orbit_eV": 0.97, "least_direct_gap_with_spin_orbit_eV": 0.97, "dimensions_of_bonding": 3, "is_polar": true, "nearest_neighbours_Å": {"Sn–S": 2.44, "Ho–S": 2.76, "Pb–S": 2.9}, "neighbours": {"Pb1": "7 S at 2.90 to 3.30 Å [2 more S at 3.68 to 3.77 Å]", "Pb2 and Pb3": "8 S at 2.90 to 3.25 Å", "Ho1": "7 S at 2.76 to 2.85 Å", "Ho2": "8 S at 2.81 to 3.06 Å [1 more S at 3.83 Å]", "Sn1 and Sn2": "6 S at 2.51 to 2.63 Å [SnS₆ octahedron, angles 83 to 98°]", "Sn3": "5 S at 2.44 to 2.56 Å [SnS₅ trigonal bipyramid]", "S1, S2, S3, S4 and S5": "2 Sn at 2.46 to 2.63 Å, 1 Ho at 2.79 to 3.06 Å and 1 Pb at 2.90 to 3.22 Å", "S6, S7, S10, S11 and S12": "1 Sn at 2.51 to 2.56 Å, 2 Ho at 2.76 to 2.87 Å and 2 Pb at 3.06 to 3.30 Å", "S8 and S9": "1 Sn at 2.44 to 2.53 Å and 4 Pb at 2.90 to 3.25 Å"}, "shortest_distances_of_other_pairs_Å": {"Pb–Pb": 3.91, "Ho–Ho": 3.91, "Sn–Sn": 3.91, "Pb–Sn": 3.91}, "lowest_mixture_of_other_formulas": [{"formula": "PbSnS3", "space_group": "Pnma", "share_of_atoms": 0.75, "formation_energy_eV_per_atom": -0.572, "structure_is_from": "the Materials Project"}, {"formula": "Ho2S3", "space_group": "Ia-3", "share_of_atoms": 0.25, "formation_energy_eV_per_atom": -2.411, "structure_is_by_analogy": true}], "energy_above_that_mixture_meV_per_atom": 8}, "measured": ["Measured on Ho2Pb3Sn3S12 (orthorhombic): density 6.222 g/cm³ (calculated from X-ray cell)."], "structure": {"cell": {"a": 3.909, "b": 20.335, "c": 11.601}, "sites": [["Pb", "2a", 0, 0.0839, 0], ["Pb", "2a", 0, 0.2621, 0.1929], ["Pb", "2a", 0, 0.378, 0.5593], ["Ho", "2a", 0, 0.1069, 0.6182], ["Ho", "2a", 0, 0.4117, 0.933], ["Sn", "2b", 0.5, 0.0899, 0.3117], ["Sn", "2b", 0.5, 0.2495, 0.792], ["Sn", "2b", 0.5, 0.4294, 0.2814], ["S", "2a", 0, 0.0184, 0.2286], ["S", "2a", 0, 0.1597, 0.393], ["S", "2a", 0, 0.2434, 0.6406], ["S", "2a", 0, 0.2612, 0.936], ["S", "2a", 0, 0.4961, 0.2277], ["S", "2b", 0.5, 0.033, 0.5057], ["S", "2b", 0.5, 0.1252, 0.783], ["S", "2b", 0.5, 0.1585, 0.1302], ["S", "2b", 0.5, 0.3255, 0.3868], ["S", "2b", 0.5, 0.3634, 0.0938], ["S", "2b", 0.5, 0.3726, 0.7713], ["S", "2b", 0.5, 0.4915, 0.4709]], "relaxed_in": "r²SCAN", "before_relaxation": {"source": "a calculated one from the Materials Project", "space_group": "Pmc2_1", "cell": {"a": 3.94, "b": 20.425, "c": 11.652}, "sites": [["Pb", "2a", 0, 0.0844, 0], ["Pb", "2a", 0, 0.2603, 0.2019], ["Pb", "2a", 0, 0.3788, 0.5701], ["Ho", "2a", 0, 0.1066, 0.6225], ["Ho", "2a", 0, 0.4121, 0.9436], ["Sn", "2b", 0.5, 0.0887, 0.3152], ["Sn", "2b", 0.5, 0.2499, 0.7993], ["Sn", "2b", 0.5, 0.4283, 0.2918], ["S", "2a", 0, 0.0177, 0.2313], ["S", "2a", 0, 0.1586, 0.3986], ["S", "2a", 0, 0.2432, 0.6476], ["S", "2a", 0, 0.2613, 0.9441], ["S", "2a", 0, 0.4961, 0.2392], ["S", "2b", 0.5, 0.0321, 0.5106], ["S", "2b", 0.5, 0.1246, 0.7872], ["S", "2b", 0.5, 0.1583, 0.1343], ["S", "2b", 0.5, 0.3246, 0.3975], ["S", "2b", 0.5, 0.3627, 0.1026], ["S", "2b", 0.5, 0.3737, 0.7815], ["S", "2b", 0.5, 0.4914, 0.4822]]}}, "notes_on_the_results": {"notes": ["Through its 7 S, Pb1 shares faces with 2 Pb and 1 Ho, edges with 1 Pb, 1 Ho and 2 Sn, and corners with 2 Pb, 4 Ho and 4 Sn. Through its 8 S, Pb2 shares faces with 2 Pb and 1 Ho, edges with 2 Pb and 4 Sn, and corners with 4 Pb, 3 Ho and 2 Sn. Through its 8 S, Pb3 shares faces with 2 Pb and 1 Ho, edges with 1 Pb, 1 Ho and 4 Sn, and corners with 2 Pb, 5 Ho and 2 Sn. Through its 7 S, Ho1 shares a face with 1 Pb, edges with 1 Pb, 2 Ho and 4 Sn, and corners with 6 Pb and 2 Sn. Through its 8 S, Ho2 shares faces with 2 Pb and 2 Ho, edges with 1 Pb and 4 Sn, and corners with 6 Pb and 2 Sn. Through its 6 S, Sn1 shares edges with 4 Pb, 2 Ho and 2 Sn, and corners with 2 Pb and 2 Ho. Through its 6 S, Sn2 shares edges with 2 Pb, 4 Ho and 2 Sn, and corners with 4 Pb. Through its 5 S, Sn3 shares edges with 4 Pb and 2 Ho, and corners with 2 Pb, 2 Ho and 2 Sn (Sn–S–Sn 105°).", "The formation energy is relative to fcc Pb, hcp Ho (taken without spin, though weak 5d moments would lower that metal by about 20 meV per atom in r²SCAN with 4f frozen), grey Sn and orthorhombic S₈.", "The relaxed crystal is itself among the listed phases, one from the Materials Project, and the Materials Project or the COD lists a sample in its space group.", "No moments survive from a start with parallel spins.", "The band gap is direct, at Γ. The valence bands are as high at the zone-boundary point k = (0, 0.5, 0), to within 0.01 eV. Here k is in the reciprocal axes of the conventional cell.", "In VASP's r²SCAN, the gap with spin–orbit coupling is 0.97 eV, against 1.00 eV without it.", "Spin–orbit coupling narrows the gap in r²SCAN little, if at all. In our tests on such compounds of Pb, Bi or Po, that gap was typically 20 to 30% narrower than HSE06's, which may itself be too wide."]}, "run_times": {"relaxation_and_ground_state": ["The learned potential PET-OMat, first guess at the structure, which DFT may not use (40 atoms): 11 s on 4 vCPUs (AMD EPYC).", "Our DFT code, r²SCAN single point (40 atoms, 10 k-points, spin-polarised): 20 s on 16 vCPUs (AMD EPYC).", "Our DFT code, r²SCAN relaxation, 3 runs (40 atoms): from 30 s (20 k-points, 4 steps) to 37 s (40 k-points, 2 steps) on 16 vCPUs (AMD EPYC), summing to 1.7 min.", "Our DFT code, r²SCAN single point with band energies, 3 runs (40 atoms, 10 k-points): from 13 s (bands at 6 k-points) to 45 s (bands at 50 k-points) on 16 vCPUs (AMD EPYC), summing to 90 s."]}}